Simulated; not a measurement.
{"formula": "KMgF3", "space_group": "Pm-3m", "property": "point defect", "of": {"defect": "F vacancy"}, "method": {"name": "HSE06 supercell at one k-point, with the atoms held where r²SCAN left them after a search in PBEsol, and corrected for its size", "program": "VASP 6.6.1, with our DFT code for the band gap and the permittivities, and pydefect 0.10.1 for the correction", "known_error": "Seven anion vacancies' levels were 0.5 eV from measured ones on average."}, "notes": ["Charges from +1 to −1 were calculated, in a supercell of 60 atoms whose images lie 9.8 Å apart. There, at one mean-value k-point, away from Γ, VASP relaxed seven defect structures with PBEsol, and then, with r²SCAN, the best at each charge that the defect held. A relaxation stops, often at its first step in the second functional, once it is predicted to gain under 4 meV more in the first or 8 meV in the second, and that gain is counted. One that runs out of steps may have up to 50 meV left. The size correction (after Kumagai and Oba) uses a static permittivity of 6.2.", "The remaining notes are on the crystal's structure and ground state.", "The gap of a halide in r²SCAN is typically 25 to 35% too narrow, by our tests."], "caution": "Some of these results are doubtful; see the notes after them.", "values": {"host_band_gap_eV": 9.61, "stable_charges": [1, 0, -1], "transition_levels": [{"charges": "+1/0", "above_valence_band_eV": 7.04, "below_conduction_band_eV": 2.57}, {"charges": "0/-1", "above_valence_band_eV": 8.47, "below_conduction_band_eV": 1.13}]}, "structure": {"cell": {"a": 3.981}, "sites": [["K", "1a", 0, 0, 0], ["Mg", "1b", 0.5, 0.5, 0.5], ["F", "3c", 0, 0.5, 0.5]], "relaxed_in": "r²SCAN", "starting_structure": "a measured one from the Crystallography Open Database"}, "ground_state": {"method": "r²SCAN", "program": "our DFT code", "energy_above_hull_meV_per_atom": 0, "magnetic_order": "none"}, "notes_on_the_results": {"notes": ["VASP then ran HSE06 on three of the defect's structures and on the perfect cell, with the atoms held. Those are the states that were stable in r²SCAN or might become so, and the hybrid hasn't tested any other charge. The valence-band top is the perfect cell's highest level, moved by r²SCAN's step from its k-point to the true top, and the gap of 9.6 eV is HSE06's by our DFT code.", "As the Fermi level rises through the gap, the defect's charge goes from +1 to 0, then −1. (+1/0) lies 7.04 eV above the valence-band top and 2.57 eV below the conduction-band bottom. (0/−1) lies 8.47 eV above the valence-band top and 1.13 eV below the conduction-band bottom.", "Counting from the valence-band top, the study from r²SCAN's energies, in the same gap, has (+1/0) at 6.97 eV; (0/−1) at 8.59 eV.", "At a charge of +1, its 2 nearest Mg (at first 1.99 Å away) move about 0.2 Å outwards. At a charge of 0, with one unpaired electron and 71% of the atoms' spin on two Mg and four K, its 2 nearest Mg (at first 1.99 Å away) move by under 0.05 Å on average. At a charge of −1, its 2 nearest Mg (at first 1.99 Å away) move about 0.25 Å inwards.", "HSE06 often makes so wide a gap too narrow, by a few tenths of an eV or, in the widest, by over 2 eV, so levels may lie further from one edge or both than is given, and one just inside the true gap may be missed."]}, "run_times": {"this_property": ["Our DFT code, r²SCAN single point (5 atoms, 128 k-points): 5 s on 4 vCPUs (AMD EPYC).", "Our DFT code, HSE06 single point with band energies (5 atoms, 5×5×5 k-mesh, bands at 1 k-point): 14 s on 16 vCPUs (AMD EPYC).", "Our DFT code, r²SCAN single point with band energies (5 atoms, 250 k-points, bands at 4 k-points): 5 s on 4 vCPUs (AMD EPYC).", "Our DFT code, r²SCAN DFPT Γ-point phonons, permittivity and Born charges with their ground state (5 atoms, 128 k-points, further k-points of its own for the field's response): 13 s on 4 vCPUs (AMD EPYC).", "pydefect, finite-size charge corrections, 8 runs: 2 to 3 s each on 4 vCPUs, summing to 18 s.", "Its runs, timed or not, include those on the perfect crystal, and the semilocal search for the defect's structures."]}}